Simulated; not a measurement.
{"formula": "SrMg5P4", "space_group": "P-3m1", "property": "large polarons", "method": {"name": "r²SCAN, by Fröhlich's model and Feynman's solution of it, from the band masses, the Born charges and the vibrations at Γ", "program": "dft", "known_error": "In our tests on six simple semiconductors and halides, the electrons' coupling lay within 20% of the value that follows from measurements in five (listed by Devreese, arXiv:cond-mat/0004497) and was half of it in CuCl (whose measured phonon we took from memory), and holes, edges of d or f bands and compounds of Pb, Bi or Po weren't tested."}, "notes": ["Masses are in electron masses, at the polar phonons' energy from each band edge, and α is the Fröhlich coupling. The model leaves out short-range forces, which can trap a carrier whatever its α.", "The remaining notes are on the crystal's structure and ground state.", "The gap in r²SCAN is typically 20 to 30% too narrow, by our tests."], "structure": {"cell": {"a": 4.221, "c": 13.795}, "sites": [["Sr", "1a", 0, 0, 0], ["Mg", "1b", 0, 0, 0.5], ["Mg", "2d", "1/3", "2/3", 0.1974], ["Mg", "2d", "1/3", "2/3", 0.666], ["P", "2d", "1/3", "2/3", 0.3894], ["P", "2d", "1/3", "2/3", 0.8585]], "relaxed_in": "r²SCAN", "starting_structure": "a calculated one, made by putting other elements into a structure from the Materials Project or the Crystallography Open Database and relaxing it with the learned potential PET-OMat"}, "values": {"electron_frohlich_coupling": 1.18, "electron_polaron_binding_meV": 45, "electron_polaron_mass_m_e": 0.63, "hole_frohlich_coupling": 1.11, "hole_polaron_binding_meV": 42, "hole_polaron_mass_m_e": 0.52, "mean_longitudinal_polar_phonon_meV": 37}, "ground_state": {"method": "r²SCAN", "program": "dft", "energy_above_hull_meV_per_atom": 25, "magnetic_order": "none"}, "notes_on_the_results": {"notes": ["ε∞ is 7.34 and ε₀ is 17.0, and 1/ε∞ − 1/ε₀, as a mean over directions, is 0.0774. The longitudinal polar modes that screen most lie between 20 and 49 meV.", "Electrons, at L: the conductivity mass is 0.47, and α uses ⟨√m⟩² = 0.63. Summed over the polar modes, α is 1.18, and with a mean phonon of 38 meV the length √(ħ/2mω) is 12.7 Å. The polaron is bound by 45.0 meV, and its mass is 0.63. With the band's anisotropy, the coupling is taken to add to the polaron's mass as α = 1.60 would in a round band. By direction and band, the masses run from about 0.21 to 2.7 or more, so one mass stands for them only roughly.", "Holes, at Γ: the conductivity mass is 0.39, and α uses ⟨√m⟩² = 0.53. Summed over the polar modes, α is 1.11, and with a mean phonon of 37 meV the length √(ħ/2mω) is 13.9 Å. The polaron is bound by 41.7 meV, and its mass is 0.52. With the band's anisotropy, the coupling is taken to add to the polaron's mass as α = 1.56 would in a round band. By direction and band, the masses run from about 0.15 to 1.3 or more, so one mass stands for them only roughly."]}, "run_times": {"this_property": ["r²SCAN DFPT Γ-point phonons, permittivity and Born charges with their ground state (10 atoms, 98 k-points, further k-points of its own for the field's response): 81 s on 4 vCPUs (Intel Xeon 6975P-C).", "r²SCAN single point with band energies, 2 runs (10 atoms, 72 k-points): 8 s (bands at 98 k-points) and 8 s (bands at 56 k-points) on 4 vCPUs (Intel Xeon).", "Together these used 6.5 vCPU-minutes."]}}